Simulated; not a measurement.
{"formula": "NaSr4Sb3O12", "space_group": "P2_1/c", "property": "relaxed structure and formation energy", "method": {"name": "r²SCAN", "program": "dft", "known_error": "On oxides and halides in our tests, it missed measured formation enthalpies by 0.07 eV per atom and volumes by 1% on average. Its competing phases and elements may have used any of our builds. Put on one zero, their energies agreed within 0.13 meV per atom in nine of ten, but about one magnetic run in fifty ended in another state."}, "notes": ["A learned potential took the relaxation's first steps, and DFT finished it. No distortion of lower symmetry was looked for, except any that an order of spins or orbitals brings, so the crystal may be unstable against one.", "The values with spin–orbit coupling rest on a further run, with no atom moved. All the others leave it out.", "The hull is built from a list of measured and predicted phases of these elements, in the same method. Most of those were relaxed by a learned potential and then loosely by DFT, which in a few left the potential's cell as it was.", "A label such as Sr1 counts that element's sites, in the structure's order.", "The formation energy is relative to bcc Na, fcc Sr (ferromagnetic in r²SCAN, unlike the real metal; the moments lower that metal by about 8 meV per Sr atom), rhombohedral Sb and O₂ molecules.", "Our list of phases has no other structure of this formula, so none was compared.", "The gap in r²SCAN is typically 20 to 30% too narrow, by our tests."], "caution": "Some of these results are doubtful; see the notes after them.", "values": {"formation_energy_eV_per_atom": -2.37, "energy_above_hull_meV_per_atom": 15, "cohesive_energy_eV_per_atom": 4.87, "band_gap_eV": 3.06, "density_g_per_cm3": 5.78, "volume_Å3_per_atom": 13.36, "magnetic_order": "none", "formation_energy_with_spin_orbit_eV_per_atom": -2.364, "band_gap_with_spin_orbit_eV": 3.06, "dimensions_of_bonding": 3, "is_polar": false, "nearest_neighbours_Å": {"Sb–O": 1.89, "Na–O": 2.23, "Sr–O": 2.52}, "neighbours": {"Na": "6 O (2 at 2.23, 2 at 2.24 and 2 at 2.25 Å) [NaO₆ octahedron]", "Sr1 and Sr2": "10 O at 2.52 to 3.23 Å [2 more O at 3.35 to 3.43 Å]", "Sb1, Sb2 and Sb3": "6 O at 1.89 to 2.07 Å [SbO₆ octahedron]", "O1": "1 Sb at 1.89 Å, 1 Na at 2.23 Å and 4 Sr (1 at 2.54, 1 at 2.61 and 2 at 3.22 Å)", "O2 and O4": "2 Sb at 2.07 Å (157° apart) and 3 Sr at 2.52 to 2.88 Å", "O3 and O5": "1 Sb at 1.89 Å, 1 Na at 2.24 to 2.25 Å and 3 Sr at 2.54 to 2.88 Å", "O6": "2 Sb at 2.07 Å (157° apart) and 4 Sr (2 at 2.53 to 2.68 and 2 at 3.14 to 3.23 Å)"}, "shortest_distances_of_other_pairs_Å": {"Na–Sr": 3.32, "Sr–Sb": 3.37, "Sr–Sr": 3.96}, "lowest_mixture_of_other_formulas": [{"formula": "Sr2Sb2O7", "space_group": "Imma", "share_of_atoms": 0.629, "formation_energy_eV_per_atom": -2.335, "structure_is_from": "the Materials Project"}, {"formula": "NaSr3SbO6", "space_group": "R-3c", "share_of_atoms": 0.314, "formation_energy_eV_per_atom": -2.586, "structure_is_from": "the Materials Project"}, {"formula": "Na3SbO4", "space_group": "P2/c", "share_of_atoms": 0.057, "formation_energy_eV_per_atom": -1.829, "structure_is_from": "the Materials Project"}], "energy_above_that_mixture_meV_per_atom": 15}, "measured": ["Measured on Sr4NaSb3O12 (cubic): density 5.52 g/cm³."], "structure": {"cell": {"a": 8.119, "b": 8.103, "c": 11.453, "beta": 134.83}, "sites": [["Na", "2a", 0, 0, 0], ["Sr", "4e", 0.0268, 0.246, 0.2617], ["Sr", "4e", 0.4618, 0.7454, 0.7262], ["Sb", "2b", 0.5, 0, 0], ["Sb", "2c", 0, 0, 0.5], ["Sb", "2d", 0.5, 0, 0.5], ["O", "4e", 0.015, 0.7282, 0.0391], ["O", "4e", 0.2144, 0.5352, 0.9643], ["O", "4e", 0.2393, 0.5353, 0.4667], ["O", "4e", 0.2844, 0.0373, 0.7498], ["O", "4e", 0.3039, 0.0339, 0.2721], ["O", "4e", 0.4863, 0.2499, 0.0288]], "relaxed_in": "r²SCAN", "before_relaxation": {"source": "a calculated one from the Materials Project", "space_group": "P2_1/c", "cell": {"a": 8.231, "b": 8.206, "c": 11.577, "beta": 134.67}, "sites": [["Na", "2a", 0, 0, 0], ["Sr", "4e", 0.0317, 0.2451, 0.2634], ["Sr", "4e", 0.4569, 0.7458, 0.7229], ["Sb", "2b", 0.5, 0, 0], ["Sb", "2c", 0, 0, 0.5], ["Sb", "2d", 0.5, 0, 0.5], ["O", "4e", 0.0187, 0.7279, 0.0436], ["O", "4e", 0.2109, 0.5385, 0.9606], ["O", "4e", 0.2382, 0.5391, 0.4649], ["O", "4e", 0.2869, 0.0413, 0.7495], ["O", "4e", 0.3073, 0.0362, 0.2723], ["O", "4e", 0.4808, 0.2498, 0.0294]]}}, "notes_on_the_results": {"notes": ["Through its 6 O, Na shares faces with 4 Sr, edges with 4 Sr, and corners with 6 Sb. Through its 10 O, each Sr shares faces with 1 Na, 2 Sr and 3 Sb, edges with 1 Na, 4 Sr and 3 Sb, and corners with 8 Sr. Through its 6 O, each Sb shares faces with 4 Sr, edges with 4 Sr, and corners with 2 Na and 4 Sb (Sb–O–Sb 157°).", "The relaxed crystal is itself among the listed phases, one from the Materials Project, and the Materials Project or the COD lists a sample in its space group.", "No moments survive from a start with parallel spins.", "Whether the band gap is direct is left open, since the calculated cell is nearly 2 copies of a smaller one, whose bands it folds together."]}, "run_times": {"relaxation_and_ground_state": ["The learned potential PET-MAD, first guess at the structure, which DFT may not use (40 atoms): 13 s on 4 vCPUs (AMD EPYC).", "r²SCAN single point, 2 runs (40 atoms): 20 s (90 k-points) and 21 s (3×3×3 k-mesh, spin-polarised) on 16 vCPUs (AMD EPYC).", "r²SCAN single point (40 atoms, 16 k-points): 21 s on 4 vCPUs (AMD EPYC).", "r²SCAN relaxation (40 atoms, 3×3×3 k-mesh, 4 steps): 15 s on 16 vCPUs (AMD EPYC).", "r²SCAN single point with band energies, 2 runs (40 atoms, 3×3×3 k-mesh): 12 s (bands at 5 k-points) and 22 s (bands at 53 k-points) on 16 vCPUs (AMD EPYC).", "r²SCAN+SOC single point with band energies (40 atoms, 16 k-points, bands at 12 k-points): 35 s on 16 vCPUs (AMD EPYC).", "Together these used 36 vCPU-minutes."]}}